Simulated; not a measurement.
{"formula": "LaPd2Cu", "space_group": "R-3m", "property": "electric field gradients and quadrupole couplings", "method": {"name": "r²SCAN", "program": "our DFT code", "known_error": "In our tests on 74 crystals, 83 quadrupole couplings of various elements lay typically 10% from the measured ones, and within 25% four times in five, though small ones can be far off."}, "notes": ["The gradients are for atoms at rest. Vzz is the tensor's principal value of largest size. A coupling is the size of eQVzz/h, for the isotope's tabulated quadrupole moment Q (Stone, IAEA, INDC(NDS)-0833, 2021).", "The gradient at Pd is what is left of large parts that cancel. In our repeats of gradients over 0.3 × 10²¹ V/m² that passed our other checks, our DFT code's and VASP's sizes differed by over a quarter at 3 of 36 sites of Pd and 12 of 55 of Pt."], "caution": "Some of these results are doubtful; see the notes after them.", "values": {"sites": {"La": {"Vzz_1e21_V_per_m2": -11.7, "asymmetry": 0.0, "isotope": "139La", "quadrupole_coupling_size_MHz": 58.4, "highest_NQR_line_MHz": 12.5}, "Pd": {"Vzz_1e21_V_per_m2": 10.3, "asymmetry": 0.0, "isotope": "105Pd", "quadrupole_coupling_size_MHz": 164, "highest_NQR_line_MHz": 49.3}, "Cu": {"Vzz_1e21_V_per_m2": 4.86, "asymmetry": 0.0, "Vzz_axis": "along c", "isotope": "63Cu", "quadrupole_coupling_size_MHz": 25.9, "highest_NQR_line_MHz": 12.9}}}, "structure": {"cell": {"a": 4.356, "c": 14.517}, "sites": [["La", "3a", 0, 0, 0], ["Pd", "6c", 0, 0, 0.2087], ["Cu", "3b", 0, 0, 0.5]], "relaxed_in": "r²SCAN", "starting_structure": "a calculated one from the Alexandria database"}, "ground_state": {"method": "r²SCAN", "program": "our DFT code", "energy_above_hull_meV_per_atom": 75, "magnetic_order": "none"}, "notes_on_the_results": {"notes": ["By Löwdin's projections, Cu's d orbitals hold 9.75 electrons, and dxy + dx²−y² − (dxz + dyz)/2 − dz² is −0.02, with z along the axis of Vzz. These counts move charge from anions to cations, so they compare only between sites with like neighbours, and to about 0.03 electron. A positive imbalance makes Vzz more positive, but uneven p orbitals, which aren't counted, often outweigh it.", "At La and Pd, a coarser mesh of k-points may change the gradient by up to a quarter, or by 0.04 × 10²¹ V/m² where it is small.", "The remaining notes are on the crystal's structure and ground state.", "Another structure of this formula, one from Alexandria in space group Pnma, lies 53 meV per atom below the crystal."]}, "run_times": {"this_property": ["Our DFT code, r²SCAN single point with electric field gradients (4 atoms, 16,000 k-points): 19 s on 16 vCPUs (AMD EPYC).", "Our DFT code, r²SCAN single point with electric field gradients (4 atoms, 5,400 k-points): 47 s on 4 vCPUs (Intel Xeon).", "Our DFT code, r²SCAN single point (4 atoms, 2,700 k-points): 30 s on 4 vCPUs (Intel Xeon).", "Together these used 10 vCPU-minutes."]}}